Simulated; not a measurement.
{"series": "Responses to fields and strains: Hf0.5Zr0.5O2 with n Ce on cation sites, in a cell of 32 formula units, as a (001) film at 0% strain", "what_changes": "the number n", "about": "These values are gathered from the members' own records, and the series may have further members that aren't given here. A pair of members is compared in the methods that have both. The methods disagree on it if two put it in opposite orders, each by more than any stated margin, and it's otherwise too close to tell if one is within that margin. Signs are counted likewise. A percentage is null where the mean size is within the margin. Agreement between methods doesn't show that they're right.", "quantities": [{"quantity": "the polar phase's static permittivity normal to the film", "methods_and_checks": ["DFT, for one domain at 0 K, from structures that the learned potential PET-MAD proposed. Each functional has its own relaxations. Against measurements, the static permittivity of stress-free cells in r²SCAN+rVV10 had errors of −31 to +145% (8 values) in HfO2 and its alloys and −11 to +27% (6 values) in ZrO2 and its alloys."], "members": [{"member": "n = 0 (Hf16Zr16O64)", "r²SCAN+rVV10": 23.8, "r²SCAN": 24.6, "PBEsol": 24.6, "LDA": 23.0}, {"member": "n = 2 (Hf15Zr15Ce2O64)", "r²SCAN+rVV10": 25.5, "r²SCAN": 26.3, "PBEsol": 26.5, "LDA": 24.9}, {"member": "n = 4 (Hf14Zr14Ce4O64)", "r²SCAN+rVV10": 27.7, "r²SCAN": 28.5, "PBEsol": 28.9, "LDA": 27.5}], "agreement": {"margin": 0.3, "all methods": {"on_each_member's_sign": {"agree": 3, "disagree": 0}, "on_each_pair's_order": {"agree": 3, "disagree": 0}}, "r²SCAN against r²SCAN+rVV10": {"on_each_member's_sign": {"agree": 3, "disagree": 0}, "on_each_pair's_order": {"agree": 3, "disagree": 0}, "mean_difference": 0.8, "mean_absolute_difference_as_percent_of_the_mean_size": 3.1, "mean_absolute_difference_in_changes_between_members_as_percent_of_their_mean_size": 0.0}, "PBEsol against r²SCAN+rVV10": {"on_each_member's_sign": {"agree": 3, "disagree": 0}, "on_each_pair's_order": {"agree": 3, "disagree": 0}, "mean_difference": 1.0, "mean_absolute_difference_as_percent_of_the_mean_size": 3.9, "mean_absolute_difference_in_changes_between_members_as_percent_of_their_mean_size": 10.3}, "LDA against r²SCAN+rVV10": {"on_each_member's_sign": {"agree": 3, "disagree": 0}, "on_each_pair's_order": {"agree": 3, "disagree": 0}, "mean_difference": -0.533, "mean_absolute_difference_as_percent_of_the_mean_size": 2.1, "mean_absolute_difference_in_changes_between_members_as_percent_of_their_mean_size": 15.4}}}, {"quantity": "the polar phase's e33, in C/m²", "methods_and_checks": ["DFT, for one domain at 0 K, from structures that the learned potential PET-MAD proposed. Each functional has its own relaxations. Signs are for an axis along the polarisation, as counted from the fluorite structure. This quantity wasn't checked against measurements in HfO2 or ZrO2."], "members": [{"member": "n = 0 (Hf16Zr16O64)", "r²SCAN+rVV10": -1.52, "r²SCAN": -1.38, "PBEsol": -1.44, "LDA": -1.61}, {"member": "n = 2 (Hf15Zr15Ce2O64)", "r²SCAN+rVV10": -1.6, "r²SCAN": -1.43, "PBEsol": -1.51, "LDA": -1.7}, {"member": "n = 4 (Hf14Zr14Ce4O64)", "r²SCAN+rVV10": -1.64, "r²SCAN": -1.45, "PBEsol": -1.51, "LDA": -1.68}], "agreement": {"margin": 0.015, "all methods": {"on_each_member's_sign": {"agree": 3, "disagree": 0}, "on_each_pair's_order": {"agree": 2, "disagree": 1}}, "r²SCAN against r²SCAN+rVV10": {"on_each_member's_sign": {"agree": 3, "disagree": 0}, "on_each_pair's_order": {"agree": 3, "disagree": 0}, "mean_difference": 0.167, "mean_absolute_difference_as_percent_of_the_mean_size": 10.5, "mean_absolute_difference_in_changes_between_members_as_percent_of_their_mean_size": 41.7}, "PBEsol against r²SCAN+rVV10": {"on_each_member's_sign": {"agree": 3, "disagree": 0}, "on_each_pair's_order": {"agree": 2, "disagree": 0, "too_close_to_tell": 1}, "mean_difference": 0.1, "mean_absolute_difference_as_percent_of_the_mean_size": 6.3, "mean_absolute_difference_in_changes_between_members_as_percent_of_their_mean_size": 41.7}, "LDA against r²SCAN+rVV10": {"on_each_member's_sign": {"agree": 3, "disagree": 0}, "on_each_pair's_order": {"agree": 2, "disagree": 1}, "mean_difference": -0.0767, "mean_absolute_difference_as_percent_of_the_mean_size": 4.8, "mean_absolute_difference_in_changes_between_members_as_percent_of_their_mean_size": 50.0}}}, {"quantity": "the polar phase's d33 with its plane clamped, in pm/V", "methods_and_checks": ["DFT, for one domain at 0 K, from structures that the learned potential PET-MAD proposed. Each functional has its own relaxations. Signs are for an axis along the polarisation, as counted from the fluorite structure. This quantity wasn't checked against measurements in HfO2 or ZrO2."], "members": [{"member": "n = 0 (Hf16Zr16O64)", "r²SCAN+rVV10": -3.88, "r²SCAN": -3.49, "PBEsol": -3.83, "LDA": -4.16}, {"member": "n = 2 (Hf15Zr15Ce2O64)", "r²SCAN+rVV10": -4.24, "r²SCAN": -3.75, "PBEsol": -4.13, "LDA": -4.51}, {"member": "n = 4 (Hf14Zr14Ce4O64)", "r²SCAN+rVV10": -4.39, "r²SCAN": -3.85, "PBEsol": -4.15, "LDA": -4.43}], "agreement": {"margin": 0.05, "all methods": {"on_each_member's_sign": {"agree": 3, "disagree": 0}, "on_each_pair's_order": {"agree": 2, "disagree": 1}}, "r²SCAN against r²SCAN+rVV10": {"on_each_member's_sign": {"agree": 3, "disagree": 0}, "on_each_pair's_order": {"agree": 3, "disagree": 0}, "mean_difference": 0.473, "mean_absolute_difference_as_percent_of_the_mean_size": 11.4, "mean_absolute_difference_in_changes_between_members_as_percent_of_their_mean_size": 29.4}, "PBEsol against r²SCAN+rVV10": {"on_each_member's_sign": {"agree": 3, "disagree": 0}, "on_each_pair's_order": {"agree": 2, "disagree": 0, "too_close_to_tell": 1}, "mean_difference": 0.133, "mean_absolute_difference_as_percent_of_the_mean_size": 3.2, "mean_absolute_difference_in_changes_between_members_as_percent_of_their_mean_size": 37.3}, "LDA against r²SCAN+rVV10": {"on_each_member's_sign": {"agree": 3, "disagree": 0}, "on_each_pair's_order": {"agree": 2, "disagree": 1}, "mean_difference": -0.197, "mean_absolute_difference_as_percent_of_the_mean_size": 4.7, "mean_absolute_difference_in_changes_between_members_as_percent_of_their_mean_size": 47.1}}}, {"quantity": "the tetragonal phase's static permittivity normal to the film, with its fourfold axis in the film's plane", "methods_and_checks": ["DFT, for one domain at 0 K, from structures that the learned potential PET-MAD proposed. Each functional has its own relaxations. Against measurements, the static permittivity of stress-free cells in r²SCAN+rVV10 had errors of −31 to +145% (8 values) in HfO2 and its alloys and −11 to +27% (6 values) in ZrO2 and its alloys."], "members": [{"member": "n = 0 (Hf16Zr16O64)", "r²SCAN+rVV10": 91.2, "r²SCAN": 117.8, "PBEsol": 100.1, "LDA": 71.7}, {"member": "n = 2 (Hf15Zr15Ce2O64)", "r²SCAN+rVV10": 90.6, "PBEsol": 97.4, "LDA": 67.2}, {"member": "n = 4 (Hf14Zr14Ce4O64)", "r²SCAN+rVV10": 97.1, "PBEsol": 97.7, "LDA": 63.2}], "agreement": {"margin": 0.7, "all methods": {"on_each_member's_sign": {"agree": 3, "disagree": 0}, "on_each_pair's_order": {"agree": 0, "disagree": 2, "too_close_to_tell": 1}}, "PBEsol against r²SCAN+rVV10": {"on_each_member's_sign": {"agree": 3, "disagree": 0}, "on_each_pair's_order": {"agree": 0, "disagree": 1, "too_close_to_tell": 2}, "mean_difference": 5.43, "mean_absolute_difference_as_percent_of_the_mean_size": 5.8, "mean_absolute_difference_in_changes_between_members_as_percent_of_their_mean_size": 127.7}, "LDA against r²SCAN+rVV10": {"on_each_member's_sign": {"agree": 3, "disagree": 0}, "on_each_pair's_order": {"agree": 0, "disagree": 2, "too_close_to_tell": 1}, "mean_difference": -25.6, "mean_absolute_difference_as_percent_of_the_mean_size": 27.5, "mean_absolute_difference_in_changes_between_members_as_percent_of_their_mean_size": 221.5}}}, {"quantity": "the monoclinic phase's static permittivity normal to the film, with its long axis (when stress-free) along the film's normal and its twofold axis in the film's plane", "methods_and_checks": ["DFT, for one domain at 0 K, from structures that the learned potential PET-MAD proposed. Each functional has its own relaxations. Against measurements, the static permittivity of stress-free cells in r²SCAN+rVV10 had errors of −31 to +145% (8 values) in HfO2 and its alloys and −11 to +27% (6 values) in ZrO2 and its alloys."], "members": [{"member": "n = 0 (Hf16Zr16O64)", "r²SCAN+rVV10": 15.4, "r²SCAN": 15.8, "PBEsol": 16.1, "LDA": 15.2}, {"member": "n = 2 (Hf15Zr15Ce2O64)", "r²SCAN+rVV10": 16.4, "r²SCAN": 16.8, "PBEsol": 17.1, "LDA": 16.2}, {"member": "n = 4 (Hf14Zr14Ce4O64)", "r²SCAN+rVV10": 17.4, "r²SCAN": 17.8, "PBEsol": 18.1, "LDA": 17.1}], "agreement": {"margin": 0.2, "all methods": {"on_each_member's_sign": {"agree": 3, "disagree": 0}, "on_each_pair's_order": {"agree": 3, "disagree": 0}}, "r²SCAN against r²SCAN+rVV10": {"on_each_member's_sign": {"agree": 3, "disagree": 0}, "on_each_pair's_order": {"agree": 3, "disagree": 0}, "mean_difference": 0.4, "mean_absolute_difference_as_percent_of_the_mean_size": 2.4, "mean_absolute_difference_in_changes_between_members_as_percent_of_their_mean_size": 0.0}, "PBEsol against r²SCAN+rVV10": {"on_each_member's_sign": {"agree": 3, "disagree": 0}, "on_each_pair's_order": {"agree": 3, "disagree": 0}, "mean_difference": 0.7, "mean_absolute_difference_as_percent_of_the_mean_size": 4.3, "mean_absolute_difference_in_changes_between_members_as_percent_of_their_mean_size": 0.0}, "LDA against r²SCAN+rVV10": {"on_each_member's_sign": {"agree": 3, "disagree": 0}, "on_each_pair's_order": {"agree": 3, "disagree": 0}, "mean_difference": -0.233, "mean_absolute_difference_as_percent_of_the_mean_size": 1.4, "mean_absolute_difference_in_changes_between_members_as_percent_of_their_mean_size": 5.0}}}]}